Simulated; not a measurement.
{"formula": "Ta2Rh2GaSb", "space_group": "I-42d", "property": "effective masses", "method": {"name": "r²SCAN without spin–orbit coupling or phonons, as the bare bands' conductivity masses, averaged over each edge's carriers at 300 K", "program": "The DFT code and BoltzTraP2 26.3.1", "known_error": "We have no test on the edges of a gap that may lie between d levels, whose masses depend strongly on the functional."}, "notes": ["A carrier's mass is the harmonic mean over directions.", "The distance to the next band is the least at one k-point, among the states within 0.1 eV of the edge.", "Spin–orbit coupling on its heavy atoms can change the masses markedly.", "Spin–orbit coupling splits a degenerate valence top, and can make the holes' density-of-states mass lighter.", "The remaining notes are on the crystal's structure and ground state.", "In an intermetallic compound, boride, carbide or silicide of a transition metal, the gap in r²SCAN can be too wide as well as too narrow."], "values": {"electron_mass_mₑ": 0.35, "electron_masses_by_direction_mₑ": {"in the ab plane": 0.27, "along c": 0.77}, "electron_density_of_states_mass_mₑ": 0.45, "effective_density_of_conduction_states_at_300_K_per_cm3": 7.7e+18, "conduction_bottom_at": "Γ", "distance_to_the_next_conduction_band_eV": 0.0, "hole_mass_mₑ": 0.73, "hole_masses_by_direction_mₑ": {"in the ab plane": 0.55, "along c": 2.3}, "hole_density_of_states_mass_mₑ": 1.3, "effective_density_of_valence_states_at_300_K_per_cm3": 3.9e+19, "valence_top_at": "Γ", "distance_to_the_next_valence_band_eV": 0.0}, "structure": {"cell": {"a": 6.063, "c": 12.086}, "sites": [["Ta", "8c", 0, 0, 0.244], ["Rh", "8d", 0.2476, 0.25, 0.125], ["Ga", "4a", 0, 0, 0], ["Sb", "4b", 0, 0, 0.5]], "relaxed_in": "r²SCAN", "starting_structure": "a calculated one from the Open Quantum Materials Database"}, "ground_state": {"method": "r²SCAN", "program": "dft", "energy_above_hull_meV_per_atom": 21, "magnetic_order": "none"}, "notes_on_the_results": {"notes": ["Two bands meet at the valence top."]}, "run_times": {"this_property": ["r²SCAN single point with band energies (12 atoms, 5×5×5 k-mesh, bands at 30 k-points): 29 s on 4 vCPUs (AMD EPYC).", "r²SCAN single point with band energies, 5 runs (12 atoms, 5×5×5 k-mesh): from 18 s (bands at 169 k-points) to 35 s (bands at 320 k-points) on 16 vCPUs (AMD EPYC), summing to 2.2 min.", "BoltzTraP2, band interpolation and Boltzmann transport (12 atoms, 7 bands, 521 irreducible k-points): 15 s on 4 vCPUs (AMD EPYC).", "Together these used 38 vCPU-minutes."]}}